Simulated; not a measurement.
{"formula": "Pd3Si", "space_group": "Pnma", "property": "relaxed structure and ground state", "method": {"name": "r²SCAN+rVV10", "program": "dft", "in_general": "The crystal is relaxed with density functional theory in a plane-wave PAW code, using r²SCAN+rVV10, with spin. That is r²SCAN, a meta-GGA functional, with the nonlocal rVV10 term for dispersion forces. DFT starts from a learned potential's guess (PET-MAD or PET-OMat) where that lies near the starting structure, and from the starting structure too where the guess goes far. A few collinear magnetic orders are tried wherever a moment survives, and the relaxation keeps the starting symmetry unless such an order lowers it. All this is at 0 K, for perfectly ordered crystals, without zero-point energy, spin–orbit coupling or a Hubbard U."}, "structure": {"cell": {"a": 5.784, "b": 7.533, "c": 5.264}, "sites": [["Pd", "4c", 0.005, 0.25, 0.0956], ["Pd", "8d", 0.179, 0.0514, 0.6771], ["Si", "4c", 0.3952, 0.25, 0.9701]], "relaxed_in": "r²SCAN+rVV10", "starting_structure": "a calculated one from the Materials Project", "before_relaxation": {"space_group": "Pnma", "cell": {"a": 5.823, "b": 7.556, "c": 5.292}, "sites": [["Pd", "4c", 0.0054, 0.25, 0.0965], ["Pd", "8d", 0.1783, 0.0521, 0.6769], ["Si", "4c", 0.394, 0.25, 0.9701]]}}, "values": {"volume_Å3_per_atom": 14.34, "density_g_per_cm3": 10.06, "formation_energy_eV_per_atom": -0.611, "cohesive_energy_eV_per_atom": 5.15, "band_gap_eV": 0.0, "magnetic_order": "none"}, "notes_on_the_results": {"notes": ["Relaxed Pd₃Si: space group Pnma, 16 atoms in the primitive cell, 14.34 Å³ per atom, 10.06 g/cm³", "Neighbours: Pd1 has 2 Si at 2.35 and 2.37 Å (122° apart) and 8 Pd at 2.78 to 2.95 Å. Pd2 has 3 Si (1 at 2.35, 1 at 2.49 and 1 at 2.55 Å) and 10 Pd at 2.78 to 2.99 Å. Si has 8 Pd at 2.35 to 2.55 Å. The shortest Si–Si distance is 3.71 Å.", "DFT ends in this structure both from the starting structure and from a learned potential's guess.", "Formation energy: −0.611 eV per atom, from fcc Pd (space group Fm-3m, ferromagnetic in r²SCAN+rVV10, unlike the real metal; the moments lower it by about 10 meV per atom) and Si (space group Fd-3m).", "Magnetism: no moments. No lower state came from starting with parallel spins.", "Band gap (r²SCAN+rVV10): none, so it is a metal. Its electrons could fill whole bands, but these overlap the next by at least 0.71 eV. The density of states at the Fermi level, averaged over about 0.1 eV, is 0.20 per eV per atom."]}, "run_times": {"this_calculation": ["r²SCAN+rVV10 single point, 3 runs (16 atoms): from 16 s (144 k-points, light settings) to 32 s (54 k-points, spin-polarised) on 4 vCPUs (AMD EPYC), summing to 80 s.", "r²SCAN+rVV10 single point, 3 runs (16 atoms): from 10 s (144 k-points, spin-polarised, light settings) to 17 s (420 k-points) on 16 vCPUs, summing to 40 s.", "r²SCAN+rVV10 relaxation, 3 runs (16 atoms): from 6 s (72 k-points, 4 steps) to 12 s (180 k-points, 7 steps) on 16 vCPUs (AMD EPYC), summing to 26 s.", "r²SCAN+rVV10 single point with band energies (16 atoms, 200 k-points, bands at 180 k-points): 20 s on 16 vCPUs (AMD EPYC).", "Together these used 28 vCPU-minutes."]}}